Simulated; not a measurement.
{"formula": "CdZnSeS", "space_group": "P3m1", "property": "Raman spectrum", "method": {"name": "harmonic modes at Γ, from force constants, Born charges and Raman tensors by perturbation theory in r²SCAN, with Placzek's formula for a powder's areas at 532 nm and 300 K, off resonance", "program": "The DFT code, with our own scripts for the modes, their symmetries and their areas", "known_error": "In our tests on 40 insulators, half of 110 measured Raman lines were met within 1.4%, and nine in ten within 7%; the line of largest area was the one that is measured strongest in 8 of 10 crystals (whose spectra we took from memory), and no efficiency was set against a measured one."}, "notes": ["Strongest means of largest area. Widths aren't calculated, and a narrow line may stand taller.", "Only a few kinds of bond are examined in naming a mode's motion, so it may also stretch others.", "Stability away from Γ wasn't calculated.", "The remaining notes are on the crystal's structure and ground state.", "The gap in r²SCAN is typically 20 to 30% too narrow, by our tests."], "caution": "Some of these results are doubtful; see the notes after them.", "values": {"lines_allowed_by_symmetry": 6, "strongest_line_cm-1": 297, "strongest_line_percent_of_area": 51, "strongest_line_efficiency_1e-9_per_cm_per_sr": 61, "total_efficiency_1e-9_per_cm_per_sr": 120, "lines": [{"frequency_cm-1": 48, "symmetry": "E", "area_percent_of_strongest": null, "kinetic_energy_and_motion": "Cd 43%, Zn 25%, Se 25%"}, {"frequency_cm-1": 156, "symmetry": "A1", "area_percent_of_strongest": 9, "kinetic_energy_and_motion": "Cd 54%, Zn 37%"}, {"frequency_cm-1": 188, "symmetry": "A1", "area_percent_of_strongest": 18, "kinetic_energy_and_motion": "Se 66%, Zn 26%"}, {"frequency_cm-1": 188, "symmetry": "E", "area_percent_of_strongest": 23, "kinetic_energy_and_motion": "Zn 52%, Se 48%; stretches Zn–Se"}, {"frequency_cm-1": 250, "symmetry": "E", "area_percent_of_strongest": 45, "kinetic_energy_and_motion": "S 81%, Cd 18%"}, {"frequency_cm-1": 297, "symmetry": "A1", "area_percent_of_strongest": 100, "kinetic_energy_and_motion": "S 81%; stretches Zn–S"}], "optical_modes_by_where_symmetry_allows_them": {"Raman and infrared": "3A1 + 3E"}, "mean_electronic_permittivity": 5.87}, "structure": {"cell": {"a": 4.074, "c": 6.691}, "sites": [["Cd", "1a", 0, 0, 0], ["Zn", "1b", "1/3", "2/3", 0.4852], ["Se", "1a", 0, 0, 0.6043], ["S", "1b", "1/3", "2/3", 0.1374]], "relaxed_in": "r²SCAN", "starting_structure": "a calculated one from the Open Quantum Materials Database"}, "ground_state": {"method": "r²SCAN", "program": "dft", "energy_above_hull_meV_per_atom": 41, "magnetic_order": "none"}, "notes_on_the_results": {"notes": ["Its lines under 50 cm⁻¹ aren't counted among the strongest, in the shares or in the efficiencies. They lie close to the laser's own line, and their areas go nearly as the inverse square of an unsure frequency. As calculated, and in percent of the strongest line above 50 cm⁻¹, the area is 195 at 48 cm⁻¹.", "In the vibration at 297 cm⁻¹, with the largest move of an atom taken as 0.1 Å, the first-order changes of length include +0.13 Å for Zn–S (2.33 Å long) and −0.04 Å for Cd–S (2.53 Å long).", "With a least direct gap of only 1.70 eV in r²SCAN, the Raman strengths are rough, and in our test a gap of 1.2 eV gave ZnO the wrong strongest line. They grow fast as a gap narrows, so any error in the gap shows in them, and a laser of 2.33 eV that is near the real gap, or above it, gives other strengths, by resonance.", "Polar modes are given at their transverse frequencies, with only the Raman area that is scattered within about 15 cm⁻¹ of those. Their longitudinal and oblique waves scatter at other frequencies, up to 330 cm⁻¹, and are left out of the lines, the total and the shares."]}, "run_times": {"this_property": ["r²SCAN DFPT Γ-point phonons, permittivity and Born charges with their ground state (4 atoms, 196 k-points, further k-points of its own for the field's response): 59 s on 4 vCPUs (AMD EPYC).", "r²SCAN DFPT Raman tensors and χ⁽²⁾ with their ground state (4 atoms, 144 k-points, 600-point k-mesh for the density and further k-points of its own for the field's response): 71 s on 16 vCPUs (AMD EPYC).", "Together these used 23 vCPU-minutes."]}}